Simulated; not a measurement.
{"formula": "Ag2PdCr2S6", "space_group": "C2/m", "property": "vacancy", "of": {"defect": "Cr vacancy", "charge": 0}, "method": {"name": "r²SCAN supercell, relaxed in a fixed cell", "program": "dft", "known_error": "In 25 pure metals the vacancy's energy was 0.3 eV from the measured one on average and up to 1.1 eV off, and five vacancies other than O's in compounds with a gap were 0.2 to 1.1 eV too low; no alloy or metallic compound was checked, and of magnetic compounds only two oxides, whose O vacancies were 0.3 and 0.9 eV too high."}, "notes": ["Only the neutral defect was calculated, though in a crystal with a gap a charged one may cost less.", "The remaining notes are on the crystal's structure and ground state.", "r²SCAN can choose the wrong magnetic order, or give one to a crystal that really has none."], "caution": "The crystal's structure or ground state is in some doubt; see the notes after the results.", "structure": {"cell": {"a": 6.089, "b": 10.389, "c": 7.16, "beta": 96.99}, "sites": [["Ag", "4g", 0, 0.1507, 0], ["Pd", "2c", 0, 0, 0.5], ["Cr", "4h", 0, 0.3426, 0.5], ["S", "4i", 0.3542, 0, 0.6917], ["S", "8j", 0.1403, 0.1678, 0.3223]], "relaxed_in": "r²SCAN", "starting_structure": "a calculated one from the Alexandria database"}, "values": {"formation_energy_with_its_atom_put_in_its_element_eV": null, "element_as": null, "change_of_net_moment_muB": null}, "ground_state": {"method": "r²SCAN", "program": "dft", "energy_above_hull_meV_per_atom": 52, "magnetic_order": "antiferromagnetic"}, "notes_on_the_results": {"notes": ["Its energy isn't settled. Of the 41 atoms over 5.3 Å away, it moves 1 by more than the 0.5 Å that is allowed. The largest such move is Ag's 1.32 Å, so the supercell may be too small for it, or the crystal unstable. In a supercell of 66 atoms that repeats every 10.4 Å, the calculation gave 4.62 eV for the vacancy, against antiferromagnetic bcc Cr (space group Im-3m). Relaxed again without the vacancy, the supercell stays 0.06 eV above the undistorted crystal, so the vacancy is set against the undistorted one, with only 0.05 eV taken off for that. The cell's net moment changed by 2.00 μB. A lone vacancy's energy in this crystal may be very different, so nothing here counts as a value. A learned potential (PET-OMat) gave DFT its first guess. Seven further starting structures for DFT had a new bond between two of the vacancy's anions, or one anion moved into the empty site. One of the first kind gave the lowest form.", "The remaining notes are on the crystal's structure and ground state.", "Without a U, the gap in r²SCAN of a compound with moments on an open d shell can be several times too narrow."]}, "run_times": {"this_property": ["The learned potential PET-OMat, relaxations of a supercell with a vacancy (65 atoms, 1 defect position): 91 s on 16 vCPUs (AMD EPYC).", "r²SCAN relaxation in a fixed cell, 11 runs (9 k-points, spin-polarised): from 76 s (65 atoms, 6 steps) to 4.8 min (65 atoms, 16 steps) on 16 vCPUs, summing to 29 min.", "r²SCAN single point, 12 runs (spin-polarised): from 10 s (22 atoms, 48 k-points) to 92 s (65 atoms, 16 k-points) on 16 vCPUs, summing to 10 min.", "Together these used 11 vCPU-hours.", "Its runs, timed or not, include those on the perfect crystal, but not any shared ones behind its element's energy."]}}